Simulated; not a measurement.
{"formula": "EuMnSbF", "space_group": "P4/nmm", "property": "Mössbauer parameters", "of": {"nucleus": "121Sb"}, "method": {"name": "r²SCAN", "program": "dft", "known_error": "In our tests its isomer shifts missed 16 measured ones by 0.5 mm/s on average, and its quadrupole couplings missed 83 measured ones of various elements, three of them Sb's, by 10% in the median."}, "notes": ["The parameters are for atoms at rest. Velocities are for the γ ray of 37.13 keV. The coupling is eQVzz, for the ground level's tabulated quadrupole moment Q of −543 mb (Stone, IAEA, INDC(NDS)-0833, 2021).", "The hyperfine field rests on the calculated magnetic order, leaves out its orbital and dipolar parts, and isn't given as a value. At Sb in Pd₂MnSb it was 15% too large (Phys. Rev. C 13, OSTI 7362589).", "The isomer shift is against InSb, from the density at the nucleus by a straight line that is fitted to the measured shifts of 16 sites. In our tests that line put InSb itself at +0.47 mm/s, and not at zero. How well it ranks similar crystals hasn't been tested.", "Spin–orbit coupling is left out, which can move the gradients at and beside Eu and Sb. In our tests it moved some heavy elements' by next to nothing, and Bi's in Bi₂Se₃ by over half.", "The gradients are those of the magnetic state, whose order, uneven filling of the orbitals or slight distortion can give a site a gradient or an asymmetry that the structure's symmetry forbids.", "The remaining notes are on the crystal's structure and ground state.", "r²SCAN can make the volume of a compound of divalent Eu 5% too small.", "r²SCAN puts europium's filled 4f states too high, so the real gap may be much wider than r²SCAN's.", "With spin–orbit coupling a gap in r²SCAN is usually too narrow, so it needn't be nearer the real one than the gap without.", "r²SCAN can choose the wrong magnetic order, or give one to a crystal that really has none."], "caution": "The crystal's structure or ground state is in some doubt; see the notes after the results.", "structure": {"origin_choice": 2, "cell": {"a": 4.276, "c": 9.355}, "sites": [["Eu", "2c", 0.25, 0.25, 0.3578], ["Mn", "2a", 0.75, 0.25, 0], ["Sb", "2c", 0.25, 0.25, 0.818], ["F", "2b", 0.75, 0.25, 0.5]], "relaxed_in": "r²SCAN", "starting_structure": "a measured one from the Crystallography Open Database"}, "values": {"sites": {"Sb": {"isomer_shift_mm_per_s": 1.48, "quadrupole_coupling_mm_per_s": 1.51, "Vzz_1e21_V_per_m2": -3.44, "asymmetry": 0.28, "Vzz_axis": "along c", "contact_hyperfine_field_T": null}}}, "ground_state": {"method": "r²SCAN", "program": "dft", "energy_above_hull_meV_per_atom": 0, "magnetic_order": "antiferromagnetic", "kind_of_order_is_decided_in_this_method": false}, "notes_on_the_results": {"notes": ["At Sb the calculation gives a contact hyperfine field of size 11.1 T.", "By Löwdin's projections, Sb's valence shell holds 1.58 s and 4.21 p electrons, of which the p orbital along the axis of Vzz holds 1.43 electrons, and the two across it 1.39 each on average. These counts move charge from anions to cations, so they compare only between sites with like neighbours, and to about 0.03 electron. In our tests an imbalance of under 0.2 electron followed the gradient poorly. In a few test crystals an s electron was worth about −19 mm/s of shift, and a p electron +1.", "The remaining notes are on the crystal's structure and ground state.", "The magnetic order is undecided, since the lowest states are too close to rank with confidence.", "In its magnetic order, a distortion strains the crystal by up to 0.2%, which is averaged out in the structure that is given."]}, "run_times": {"this_property": ["r²SCAN single point with electric field gradients (8 atoms, 216 k-points, spin-polarised): 95 s on 4 vCPUs (AMD EPYC).", "r²SCAN single point (8 atoms, 216 k-points, spin-polarised): 99 s on 4 vCPUs (AMD EPYC).", "Together these used 13 vCPU-minutes."]}}